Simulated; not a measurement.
{"formula": "LaOBr", "space_group": "P4/nmm", "property": "band gap", "method": {"name": "HSE06, without phonons or spin–orbit coupling, but for the values that name the coupling", "program": "dft"}, "notes": ["The change that spin–orbit coupling makes to the gap is from HSE06 made self-consistent with it."], "values": {"band_gap_eV": 5.3, "gap_type": "direct", "valence_top_at": "Γ", "conduction_bottom_at": "Γ", "least_direct_gap_eV": 5.3, "band_gap_with_spin_orbit_eV": 5.13, "least_direct_gap_with_spin_orbit_eV": 5.13}, "structure": {"origin_choice": 2, "cell": {"a": 4.142, "c": 7.647}, "sites": [["La", "2c", 0.25, 0.25, 0.1572], ["O", "2a", 0.75, 0.25, 0], ["Br", "2c", 0.25, 0.25, 0.6427]], "relaxed_in": "r²SCAN", "starting_structure": "a measured one from the Crystallography Open Database"}, "measured": ["The measured optical gap is 5.35 eV, at an unstated temperature, by diffuse reflectance, on a powder, taken here to be of the form with space group P4/nmm (Park and co-authors).", "A measured optical gap includes the effect of vibrations, which usually narrow it, by as much as 1 eV in the widest gaps. The exciton's binding lowers it too, and only some calculations include that. It can lie above a calculated one where the gap is indirect or forbidden, or where it is read from a Tauc plot, which depends on the kind of transition that is assumed."], "ground_state": {"method": "r²SCAN", "program": "dft", "energy_above_hull_meV_per_atom": 0, "band_gap_eV": 4.29, "magnetic_order": "none"}, "notes_on_the_results": {"on_the_method": {"known_error": "In our tests on crystals other than halides to which it gave 4 to 6 eV, HSE06 missed 14 measured band gaps by 0.4 eV on average, nearly always too narrow, and 28 edges of absorption by as much, either way."}}, "run_times": {"this_property": ["HSE06 single point with band energies (6 atoms, 75 k-points, bands at 2 k-points): 9 s on 16 vCPUs (AMD EPYC).", "r²SCAN+SOC single point with band energies (6 atoms, 75 k-points, with a search for the band edges over many further k-points): 12 s on 16 vCPUs (Intel Xeon).", "HSE06+SOC single point (6 atoms, 75 k-points): 37 s on 16 vCPUs (AMD EPYC).", "Together these used 15 vCPU-minutes."]}}